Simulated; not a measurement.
{"formula": "NaAg2Np3S8", "space_group": "R3m", "property": "magnetic ground state among collinear orders", "method": {"name": "r²SCAN+rVV10", "program": "dft", "known_error": "On compounds of Ce, Yb and the actinides in our tests, it told rightly whether a magnet has a net moment or is an antiferromagnet in 29 of 41, and gave moments to 30 of 43 that have no magnetic order."}, "notes": ["The moments are spins alone, and a site's is that within a sphere whose radius is about 0.4 of its atom's shortest bond.", "A label such as Ag2 counts that element's sites, in the structure's order.", "The values with spin–orbit coupling rest on a further run, with no atom moved and the spins started along c. All the others leave it out. A small change in an actinide's spin doesn't show that the coupling matters little.", "A partly filled 5f shell has several states in r²SCAN, and a calculation can end in one that is up to 0.1 eV per atom above the lowest, with another gap and another ranking of the magnetic orders.", "The moments on neptunium are the spins alone, without the orbital moment, which opposes the spin and is usually as large or larger. The real moments on neptunium, and their order, may be quite different, or they may vanish.", "r²SCAN+rVV10 can give a metal moments that are too large, or that the real one lacks, and can choose the wrong order."], "caution": "Some of these results are doubtful; see the notes after them.", "structure": {"cell": {"a": 8.17, "c": 17.919}, "sites": [["Na", "3a", 0, 0, 0], ["Ag", "3a", 0, 0, 0.2173], ["Ag", "3a", 0, 0, 0.5986], ["Np", "9b", 0.1673, 0.8327, 0.4373], ["S", "3a", 0, 0, 0.3601], ["S", "3a", 0, 0, 0.8481], ["S", "9b", 0.1492, 0.8508, 0.6899], ["S", "9b", 0.174, 0.826, 0.1805]], "relaxed_in": "r²SCAN+rVV10", "starting_structure": "a calculated one from the Alexandria database"}, "values": {"magnetic_order": "antiferromagnetic", "kind_of_order_is_decided_in_this_method": false, "net_moment_μB_per_formula_unit": 0.0, "site_moments_μB": {"Ag2": [0.17, -0.17], "Np": [2.9, -2.9], "S1": [0.06, -0.06], "S3": [0.17, -0.17, 0.05, -0.05], "S4": [0.16, -0.16, 0.12, -0.12]}, "with_spin_orbit": {"sizes_of_spin_moments_μB": {"Ag": {"from": 0.01, "to": 0.16}, "Np": 2.72, "S": {"from": 0.02, "to": 0.16}}}, "without_it_on_the_same_k_points": {"sizes_of_spin_moments_μB": {"Ag": {"from": 0.01, "to": 0.17}, "Np": 2.89, "S": {"from": 0.02, "to": 0.17}}}, "list_of_orders_from_another_structure_or_filling": [{"order": "spins opposed in 2/3 of the Np–Np pairs at 4.05 Å, none at 4.11 Å and 2/3 at 6.39 Å", "energy_meV_per_magnetic_atom": -75}, {"order": "the ground state's order (spins opposed in 2/3 of the Np–Np pairs at 4.05 Å, none at 4.11 Å and 1/3 at 6.39 Å)", "energy_meV_per_magnetic_atom": -71}, {"order": "spins opposed in 2/3 of the Np–Np pairs at 4.05 Å, 2/3 at 4.11 Å and 1/3 at 6.39 Å", "energy_meV_per_magnetic_atom": -67}, {"order": "spins opposed in none of the Np–Np pairs at 4.05 Å, 2/3 at 4.11 Å and 1/3 at 6.39 Å", "energy_meV_per_magnetic_atom": -55}, {"order": "parallel spins", "energy_meV_per_magnetic_atom": 0}]}, "ground_state": {"method": "r²SCAN+rVV10", "program": "dft", "energy_above_hull_meV_per_atom": 92}, "notes_on_the_results": {"notes": ["By their coarse meshes of k-points, the list's energies can be several meV off.", "The magnetic order is undecided, since the lowest states are too close to rank with confidence. One of them has a net moment of 2.1 μB per formula unit, and the values are for another. Spins are opposed in 2/3 of the Np–Np pairs at 4.07 Å and in none at 4.10 Å. The spins form (101) layers 3.3 Å apart, two up and two down.", "This is the lowest state found from nine collinear starts. The list's distances and energies, per Np, are from rougher runs with fewer k-points, on the structure to which parallel spins first relaxed. With the two compared states relaxed and with the full k-points, this state lies 6.6 meV per Np below parallel spins. The order that is lowest in the list was relaxed too, and ended clearly higher. The list leaves out further states, from −45 up.", "Parallel spins gain 67 meV per Np by a distortion that changes the crystal's symmetry, to which an opposed order led, and the comparison allows for that. Much of that gain may come from another filling of the f orbitals, and not from the atoms' moves.", "In its magnetic order, a distortion strains the crystal by up to 2.1% and shifts atoms by up to 0.07 Å, which is averaged out in the structure that is given. Before that averaging, 2/3 of Np has 6 S at 2.64 to 2.74 Å and 1/3 has 6 S at 2.67 to 2.74 Å.", "The list is from before parallel spins gained 67 meV per Np, so its differences hold much of that gain, and aren't couplings of the spins.", "The ground state's Fermi level lies about 0.3 eV below a gap of about 0.4 eV, with 2 holes between them for every 28 atoms. r²SCAN puts the filled 5f levels of neptunium too high and the empty ones too low, which can close a gap."]}}